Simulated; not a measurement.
{"formula": "Rb4NaCr3Br12", "space_group": "Im-3m", "property": "relaxed structure and formation energy", "method": {"name": "r²SCAN+U+rVV10 (U = 1 eV on Cr)", "program": "dft", "known_error": "On oxides and halides with a U in our tests, it missed measured formation enthalpies by 0.03 eV per atom and volumes by 2% on average. Its competing phases and elements may have used any of our builds. Put on one zero, their energies agreed within 0.13 meV per atom in nine of ten, but about one magnetic run in fifty ended in another state."}, "notes": ["A learned potential took the relaxation's first steps, and DFT finished it. No distortion of lower symmetry was looked for, except any that an order of spins or orbitals brings, so the crystal may be unstable against one.", "The hull is built from a list of measured and predicted phases of these elements, in the same method. Most of those were relaxed by a learned potential and then loosely by DFT, which in a few left the potential's cell as it was.", "The energies of the metals with a U, and of O₂, F₂ and Cl₂, each have a shift that is fitted to measured formation enthalpies.", "The states at the Fermi level are averaged over about 0.1 eV.", "A label such as Br1 counts that element's sites, in the structure's order.", "The formation energy is relative to bcc Rb, bcc Na, Cr's fitted energy and solid Br₂.", "Our list of phases has no other structure of this formula, so none was compared.", "r²SCAN+U+rVV10 can choose the wrong magnetic order, or give one to a crystal that really has none."], "caution": "Some of these results are doubtful; see the notes after them.", "values": {"formation_energy_eV_per_atom": -1.483, "energy_above_hull_meV_per_atom": 10, "band_gap_eV": 0.0, "states_at_fermi_level_per_eV_per_atom": 0.08, "unenhanced_sommerfeld_coefficient_mJ_per_K2_per_mol_of_atoms": 0.18, "density_g_per_cm3": 4.16, "volume_Å3_per_atom": 29.54, "magnetic_order": "ferromagnetic", "kind_of_order_is_decided_in_this_method": true, "net_moment_μB_per_formula_unit": 11.0, "dimensions_of_bonding": 3, "is_polar": false, "nearest_neighbours_Å": {"Cr–Br": 2.49, "Na–Br": 2.8, "Rb–Br": 3.74}, "neighbours": {"Rb": "12 Br at 3.74 Å [RbBr₁₂ cuboctahedron]", "Na": "6 Br at 2.80 Å [NaBr₆ octahedron]", "Cr": "6 Br (2 at 2.49 and 4 at 2.64 Å) [CrBr₆ octahedron]", "Br1": "2 Cr at 2.64 Å (180° apart) and 4 Rb at 3.74 Å", "Br2": "1 Cr at 2.49 Å, 1 Na at 2.80 Å and 4 Rb at 3.74 Å"}, "lowest_mixture_of_other_formulas": [{"formula": "RbCrBr3", "space_group": "C2/c", "share_of_atoms": 0.375, "formation_energy_eV_per_atom": -1.401, "structure_is_by_analogy": true}, {"formula": "Rb3Cr2Br9", "space_group": "P6_3/mmc", "share_of_atoms": 0.35, "formation_energy_eV_per_atom": -1.465, "structure_is_by_analogy": true}, {"formula": "Rb2CrBr4", "space_group": "Cmce", "share_of_atoms": 0.175, "formation_energy_eV_per_atom": -1.573, "structure_is_by_analogy": true}, {"formula": "NaBr", "space_group": "Fm-3m", "share_of_atoms": 0.1, "formation_energy_eV_per_atom": -1.8, "structure_is_from": "the Materials Project"}], "energy_above_that_mixture_meV_per_atom": 10}, "structure": {"cell": {"a": 10.572}, "sites": [["Rb", "8c", 0.25, 0.25, 0.25], ["Na", "2a", 0, 0, 0], ["Cr", "6b", 0, 0.5, 0.5], ["Br", "12d", 0.25, 0, 0.5], ["Br", "12e", 0.2644, 0, 0]], "relaxed_in": "r²SCAN+U+rVV10 (U = 1 eV on Cr)", "before_relaxation": {"source": "a calculated one from the Alexandria database", "space_group": "Im-3m", "cell": {"a": 10.761}, "sites": [["Rb", "8c", 0.25, 0.25, 0.25], ["Na", "2a", 0, 0, 0], ["Cr", "6b", 0, 0.5, 0.5], ["Br", "12d", 0.25, 0, 0.5], ["Br", "12e", 0.2676, 0, 0]]}}, "notes_on_the_results": {"notes": ["Through its 6 Br, Na shares corners with 6 Cr. Through its 6 Br, Cr shares corners with 2 Na and 4 Cr (Cr–Br–Cr 180°). That count leaves out Rb.", "The Cr ions lie on a symmetry axis and, by a rough count from the net moment, may have their d level partly filled, and no run started from a Jahn–Teller distortion that alternates from ion to ion. So r²SCAN+U+rVV10 could have missed a gap that needs such a distortion, or an order of the orbitals or charges.", "Occupations of the d shells' natural orbitals, out of 1 for each spin, with U = 1 eV on Cr: Cr, majority 0.99 × 3, 0.76, 0.40 and minority 0.18, 0.12, 0.06 × 2, 0.05.", "The electrons with a U may settle in several states, and this is the lowest that a search found in this cell.", "The crystal comes out as a metal with its U, which suits insulators: a U favours moments, and an order of charges or orbitals that would open a gap can be missed."]}, "run_times": {"relaxation_and_ground_state": ["The learned potential PET-OMat, first guess at the structure, which DFT may not use (20 atoms): 7 s on 4 vCPUs (AMD EPYC).", "r²SCAN+U+rVV10 single point, 5 runs (20 atoms, spin-polarised): from 12 s (2×2×2 k-mesh, light settings) to 32 s (3×3×3 k-mesh) on 4 vCPUs (Intel Xeon), summing to 1.9 min.", "r²SCAN+U+rVV10 single point, 9 runs (spin-polarised): from 13 s (20 atoms, 32 k-points, light settings) to 3.1 min (80 atoms, 64 k-points) on 16 vCPUs (Intel Xeon), summing to 6.8 min.", "r²SCAN+U+rVV10 search for the lowest filling of the orbitals, 2 runs (20 atoms, 2×2×2 k-mesh, spin-polarised, light settings): 32 to 51 s each on 4 vCPUs (Intel Xeon).", "r²SCAN+U+rVV10 relaxation, 3 runs (spin-polarised): from 19 s (20 atoms, 4×4×4 k-mesh, 4 steps) to 3.3 min (80 atoms, 16 k-points, 7 steps) on 16 vCPUs (Intel Xeon), summing to 4.8 min.", "r²SCAN+U+rVV10 single point with band energies, 2 runs (20 atoms, 256 k-points, spin-polarised): 14 s (bands at 11 k-points) and 68 s (bands at 32 k-points) on 16 vCPUs.", "Together these used 3.7 vCPU-hours."]}}